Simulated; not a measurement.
{"material": "amorphous Sc₂O₃ on monolayer WSe₂", "family": "amorphous insulators on monolayer channels", "design": {"channel": "WSe2", "host": "Sc", "guest": null, "share": 0.3, "nitrogen": 0}, "what": "one periodic stack of amorphous Sc₂O₃ and monolayer WSe₂, with two interfaces", "formula": "Sc50W12H8O79Se24", "method": "A stack is periodic, with one perfect trigonal prismatic sheet of 12 formula units between the two faces of a film of the insulator. The film was melted and quenched alone by the learned potential PET-MAD, with every mass set to 25 u, and four hydrogens on each face, which extra anions balance (two H₂O in an oxide). Restraints kept it within 21 Å, the anions apart, and each hydrogen on an anion near its face. That potential, with D3's dispersion, laid the sheet on the film and set the stack's height. Then r²SCAN+rVV10 relaxed its atoms for up to about eight steps at Γ, and r²SCAN at one other k-point lined up the sheet and the film's middle by the potentials at their atoms. The insulator's edges are medians over 6 cells of the glass alone, which PET-MAD quenched and r²SCAN relaxed. They are from PBE0 with 1/ε∞ of exact exchange, in one snapshot of PET-MAD's zero-point and 300 K vibrations. The sheet is cut from the 2H crystal, as r²SCAN+rVV10 relaxes that. Its edges are the free sheet's in HSE06, each moved as spin–orbit coupling moves r²SCAN's. The code is our DFT code, but for the crystal, the spin–orbit shifts and the glass's ε∞, which are VASP's.", "check_against_measurements": {"summary": "This method failed its check, against 20 barriers for holes by photoemission on MoS₂ and WS₂ of one or more layers. A change of insulator was 1.31 eV off (root mean square), where 0.5 was allowed and predicting no change gives 1.28. The values were 1.0 eV off, and the worst, one each of TiO₂ and ZnO, 2.5 eV. Three changes of channel on silica were 0.95 eV off, against 0.57. Six conduction edges by internal photoemission were from 0.4 eV too low to 1.4 eV too high. These figures are from before hydrogen was tethered to the anions in the melt. The channel's gap, which the barrier for electrons subtracts, is unchecked, as are the density, the permittivity and the bonds.", "properties": {}}, "caveats": ["The barriers rest on the dipoles of the film's faces, which the potential and the assumed amount of hydrogen set, and the standard errors leave that out. The potential feels no long-range field, and nothing keeps a film unpolarised. So a stack's barriers are for the film's middle, between faces whose own can differ by 2 eV. An insulator that is grown on a sheet may meet it quite differently, and its screening of the sheet's gap isn't included.", "A stack has a gap if r²SCAN gives it over 0.3 eV at its one k-point. The others are averaged in, and the mean is unsound if they are the majority.", "By our own rule, a cell is partly crystallised if its cations' strongest Bragg peak is over half a perfect crystal's. Glassy ones have 0.15 to 0.4 of it, and some lie between.", "The hybrid's gaps of these glasses can miss those of real films by about 2 eV either way. Silica's is 9.9 eV against a measured 8.9 (Afanas'ev and Stesmans, 2000).", "The quick quench leaves defects in some films, such as molecules of water, or silicon with under four anions."], "this_stack": {"electron_barrier_ev": 2.391, "hole_barrier_ev": 1.624, "r2scan_gap_at_one_k_point_ev": 2.254}, "mean_of_all_stacks": {"electron_barrier_ev": 1.898, "hole_barrier_ev": 2.117, "percent_with_a_gap": 100.0}, "partly_crystallised": false, "strongest_bragg_peak_of_the_cations": 0.198, "closest_pair_across_without_hydrogen": {"atoms": "Se–O", "angstrom": 2.96}, "hydrogens_on_no_anion": 0, "quench_ps": 13.8, "structure_from_learned_potential": {"lattice_angstrom": [[11.424, 0.0, 0.0], [-5.712, 9.894, 0.0], [0.0, 0.0, 23.004]], "sites_fractional": [["W", 0.1091, 0.622, 0.0745], ["Se", 0.7754, 0.289, 0.0013], ["Se", 0.7737, 0.2888, 0.1445], ["W", 0.2734, 0.9542, 0.0751], ["Se", 0.9445, 0.6244, 0.0024], ["Se", 0.9413, 0.6211, 0.1465], ["W", 0.1079, 0.1215, 0.0744], ["Se", 0.7762, 0.7876, 0.0014], ["Se", 0.7736, 0.7883, 0.1447], ["W", 0.2738, 0.4545, 0.0733], ["Se", 0.9432, 0.1221, 0.0006], ["Se", 0.94, 0.1208, 0.1456], ["W", 0.439, 0.786, 0.072], ["Se", 0.1082, 0.4558, 0.0013], ["Se", 0.1077, 0.4538, 0.1463], ["W", 0.44, 0.2877, 0.0743], ["Se", 0.1078, 0.9543, 0.0026], ["Se", 0.1076, 0.9556, 0.1476], ["W", 0.6069, 0.6214, 0.0727], ["Se", 0.2741, 0.2875, 0.0017], ["Se", 0.2743, 0.289, 0.1467], ["W", 0.7757, 0.9555, 0.0721], ["Se", 0.4403, 0.6201, 0.9999], ["Se", 0.4403, 0.621, 0.1447], ["W", 0.6057, 0.1216, 0.0723], ["Se", 0.2731, 0.7888, 0.0011], ["Se", 0.2761, 0.7877, 0.1467], ["W", 0.7757, 0.4572, 0.0732], ["Se", 0.4367, 0.12, 0.0026], ["Se", 0.442, 0.1222, 0.1465], ["W", 0.9427, 0.7888, 0.0746], ["Se", 0.6067, 0.4535, 0.0012], ["Se", 0.6087, 0.4569, 0.1449], ["W", 0.9428, 0.2884, 0.0733], ["Se", 0.6074, 0.955, 0.9998], ["Se", 0.6056, 0.9528, 0.1416], ["O", 0.9016, 0.01, 0.762], ["O", 0.0127, 0.8142, 0.7409], ["Sc", 0.6355, 0.7099, 0.6637], ["O", 0.9858, 0.5871, 0.4062], ["O", 0.0662, 0.4802, 0.6648], ["Sc", 0.5679, 0.04, 0.8101], ["O", 0.3709, 0.0043, 0.7992], ["O", 0.8666, 0.4448, 0.3154], ["Sc", 0.5048, 0.3735, 0.3535], ["Sc", 0.588, 0.1309, 0.6295], ["Sc", 0.4233, 0.175, 0.8438], ["Sc", 0.4635, 0.9956, 0.5093], ["Sc", 0.6995, 0.4447, 0.5987], ["O", 0.1394, 0.9799, 0.6314], ["Sc", 0.0257, 0.924, 0.3395], ["Sc", 0.1958, 0.841, 0.7736], ["O", 0.8471, 0.8875, 0.8586], ["Sc", 0.4994, 0.7774, 0.444], ["Sc", 0.001, 0.9619, 0.6926], ["Sc", 0.908, 0.7535, 0.5655], ["O", 0.8406, 0.4013, 0.5587], ["O", 0.1775, 0.097, 0.75], ["O", 0.6001, 0.7881, 0.261], ["Sc", 0.8577, 0.2295, 0.5315], ["O", 0.8104, 0.0709, 0.48], ["Sc", 0.0234, 0.5477, 0.5945], ["O", 0.8613, 0.8786, 0.2861], ["Sc", 0.9396, 0.2168, 0.8012], ["O", 0.2261, 0.0911, 0.8773], ["O", 0.6204, 0.277, 0.7951], ["Sc", 0.2045, 0.717, 0.5004], ["O", 0.9097, 0.2506, 0.7186], ["Sc", 0.856, 0.9298, 0.4494], ["Sc", 0.7123, 0.8486, 0.7871], ["Sc", 0.8468, 0.6611, 0.7024], ["O", 0.2045, 0.4048, 0.7306], ["O", 0.2794, 0.8034, 0.7043], ["O", 0.5771, 0.3154, 0.2757], ["O", 0.0427, 0.2601, 0.5548], ["O", 0.8131, 0.5117, 0.7561], ["Sc", 0.1954, 0.416, 0.5069], ["Sc", 0.1771, 0.9956, 0.4665], ["O", 0.4752, 0.9119, 0.6182], ["O", 0.5506, 0.1418, 0.8885], ["Sc", 0.2623, 0.3013, 0.7801], ["O", 0.6386, 0.5316, 0.6656], ["O", 0.4925, 0.7083, 0.3607], ["O", 0.7395, 0.1055, 0.2521], ["O", 0.4379, 0.3592, 0.8223], ["O", 0.508, 0.3989, 0.5649], ["O", 0.6324, 0.0852, 0.7197], ["O", 0.4013, 0.0749, 0.6568], ["O", 0.0945, 0.2075, 0.8338], ["O", 0.7603, 0.1288, 0.8407], ["O", 0.2328, 0.6013, 0.3136], ["Sc", 0.858, 0.6053, 0.3466], ["O", 0.4223, 0.6694, 0.6832], ["O", 0.3909, 0.0863, 0.4554], ["O", 0.1331, 0.3671, 0.4122], ["O", 0.5588, 0.1812, 0.547], ["Sc", 0.9525, 0.5751, 0.8195], ["Sc", 0.0431, 0.0065, 0.8241], ["O", 0.805, 0.4951, 0.885], ["Sc", 0.6983, 0.7588, 0.3385], ["O", 0.1812, 0.8961, 0.3928], ["Sc", 0.4174, 0.4441, 0.6275], ["O", 0.5435, 0.408, 0.4433], ["O", 0.3869, 0.5473, 0.4692], ["O", 0.4134, 0.3447, 0.7109], ["Sc", 0.1828, 0.7347, 0.3572], ["O", 0.2746, 0.6954, 0.4221], ["Sc", 0.7241, 0.2614, 0.2944], ["Sc", 0.1899, 0.2253, 0.3679], ["O", 0.7638, 0.9594, 0.3731], ["Sc", 0.3061, 0.5345, 0.3824], ["O", 0.8395, 0.3175, 0.4483], ["O", 0.0643, 0.8111, 0.8489], ["O", 0.5483, 0.6502, 0.585], ["O", 0.0578, 0.0441, 0.4136], ["Sc", 0.4491, 0.2571, 0.5003], ["O", 0.9005, 0.6113, 0.6287], ["Sc", 0.5862, 0.4435, 0.7575], ["O", 0.2744, 0.4842, 0.5916], ["Sc", 0.1015, 0.3233, 0.6512], ["O", 0.0878, 0.5076, 0.5109], ["O", 0.2432, 0.1834, 0.5073], ["O", 0.6806, 0.3197, 0.6638], ["O", 0.0677, 0.1216, 0.3054], ["O", 0.8694, 0.2202, 0.3431], ["O", 0.2619, 0.9148, 0.5316], ["O", 0.7586, 0.5863, 0.5257], ["O", 0.6762, 0.8825, 0.6992], ["O", 0.682, 0.6705, 0.7563], ["O", 0.2158, 0.7006, 0.5942], ["O", 0.7607, 0.1308, 0.6043], ["Sc", 0.2158, 0.5912, 0.7187], ["O", 0.6646, 0.7596, 0.4643], ["Sc", 0.0969, 0.111, 0.5704], ["Sc", 0.8699, 0.0588, 0.2992], ["O", 0.6698, 0.5659, 0.333], ["O", 0.8433, 0.8063, 0.6459], ["Sc", 0.7692, 0.3115, 0.7349], ["O", 0.1375, 0.6427, 0.7877], ["O", 0.8728, 0.782, 0.3882], ["O", 0.536, 0.9691, 0.4329], ["O", 0.3535, 0.4092, 0.3438], ["Sc", 0.2975, 0.1543, 0.6779], ["O", 0.9849, 0.9328, 0.5208], ["O", 0.9875, 0.1071, 0.6475], ["Sc", 0.2708, 0.8921, 0.6218], ["O", 0.2435, 0.2586, 0.6256], ["O", 0.9116, 0.3821, 0.8198], ["Sc", 0.9726, 0.3985, 0.3823], ["Sc", 0.4075, 0.0445, 0.3718], ["Sc", 0.8063, 0.0746, 0.6775], ["O", 0.4135, 0.7926, 0.5169], ["O", 0.5395, 0.8586, 0.7951], ["Sc", 0.4157, 0.7517, 0.2911], ["Sc", 0.3954, 0.6976, 0.5924], ["O", 0.0172, 0.6873, 0.5239], ["O", 0.3394, 0.1761, 0.3579], ["Sc", 0.5735, 0.5709, 0.4994], ["Sc", 0.4888, 0.8706, 0.7054], ["Sc", 0.7383, 0.2884, 0.8715], ["O", 0.3629, 0.8808, 0.3171], ["Sc", 0.7282, 0.1113, 0.4084], ["O", 0.6078, 0.1754, 0.3607], ["O", 0.0312, 0.7486, 0.2992], ["Sc", 0.8812, 0.5112, 0.4838], ["H", 0.0229, 0.7297, 0.2581], ["H", 0.6583, 0.8024, 0.2284], ["H", 0.6693, 0.037, 0.2283], ["H", 0.5989, 0.3863, 0.2478], ["H", 0.2172, 0.1567, 0.9005], ["H", 0.763, 0.5337, 0.9084], ["H", 0.1093, 0.8329, 0.8862], ["H", 0.8296, 0.8385, 0.8947]]}, "structure_after_r2scan": {"lattice_angstrom": [[11.424, 0.0, 0.0], [-5.712, 9.894, 0.0], [0.0, 0.0, 23.004]], "sites_fractional": [["W", 0.0826, 0.6166, 0.0753], ["Se", 0.7504, 0.2853, 0.0027], ["Se", 0.7488, 0.285, 0.146], ["W", 0.2491, 0.9515, 0.0753], ["Se", 0.9187, 0.6203, 0.0031], ["Se", 0.9162, 0.6178, 0.1481], ["W", 0.0829, 0.1171, 0.0746], ["Se", 0.7503, 0.784, 0.0019], ["Se", 0.749, 0.7839, 0.1454], ["W", 0.2486, 0.4507, 0.0743], ["Se", 0.9172, 0.1181, 0.0013], ["Se", 0.9164, 0.1164, 0.1467], ["W", 0.4149, 0.783, 0.073], ["Se", 0.0825, 0.4512, 0.0017], ["Se", 0.0829, 0.4499, 0.148], ["W", 0.4156, 0.2835, 0.0749], ["Se", 0.0825, 0.9503, 0.0023], ["Se", 0.0831, 0.9518, 0.1484], ["W", 0.5811, 0.617, 0.0736], ["Se", 0.2493, 0.284, 0.0021], ["Se", 0.2491, 0.2842, 0.1476], ["W", 0.7492, 0.9518, 0.0735], ["Se", 0.4145, 0.6162, 0.0008], ["Se", 0.415, 0.6174, 0.1466], ["W", 0.5804, 0.1172, 0.0737], ["Se", 0.2473, 0.7841, 0.0019], ["Se", 0.2504, 0.784, 0.1473], ["W", 0.75, 0.4533, 0.0744], ["Se", 0.4132, 0.1165, 0.0022], ["Se", 0.4161, 0.1178, 0.1481], ["W", 0.9177, 0.7852, 0.0753], ["Se", 0.582, 0.4501, 0.0015], ["Se", 0.5822, 0.4525, 0.1466], ["W", 0.9176, 0.2843, 0.0747], ["Se", 0.5819, 0.9514, 0.0003], ["Se", 0.5796, 0.9495, 0.1444], ["O", 0.9087, 0.0098, 0.762], ["O", 0.0199, 0.8138, 0.7402], ["Sc", 0.6436, 0.7113, 0.6625], ["O", 0.9928, 0.5879, 0.4047], ["O", 0.0716, 0.4793, 0.6641], ["Sc", 0.5728, 0.0398, 0.8098], ["O", 0.377, 0.0036, 0.8001], ["O", 0.8723, 0.4456, 0.3137], ["Sc", 0.5108, 0.3731, 0.3529], ["Sc", 0.5955, 0.131, 0.6293], ["Sc", 0.4268, 0.174, 0.8438], ["Sc", 0.4701, 0.9981, 0.509], ["Sc", 0.7068, 0.4451, 0.5978], ["O", 0.1466, 0.9813, 0.6315], ["Sc", 0.0317, 0.9252, 0.3383], ["Sc", 0.2022, 0.8414, 0.7731], ["O", 0.8539, 0.8876, 0.8589], ["Sc", 0.5053, 0.7803, 0.4432], ["Sc", 0.0078, 0.962, 0.6926], ["Sc", 0.915, 0.7531, 0.5648], ["O", 0.8482, 0.4017, 0.5574], ["O", 0.1854, 0.0983, 0.7508], ["O", 0.605, 0.8019, 0.2607], ["Sc", 0.8632, 0.229, 0.5317], ["O", 0.8169, 0.0713, 0.4795], ["Sc", 0.0305, 0.5482, 0.5936], ["O", 0.8632, 0.8769, 0.2848], ["Sc", 0.9465, 0.2221, 0.8038], ["O", 0.2307, 0.0926, 0.8787], ["O", 0.6249, 0.2758, 0.7952], ["Sc", 0.2124, 0.7186, 0.5004], ["O", 0.9154, 0.2518, 0.7212], ["Sc", 0.8636, 0.9313, 0.4489], ["Sc", 0.7193, 0.8481, 0.7869], ["Sc", 0.8533, 0.6602, 0.7018], ["O", 0.2129, 0.4074, 0.7295], ["O", 0.2879, 0.8059, 0.7041], ["O", 0.5884, 0.3223, 0.2737], ["O", 0.0489, 0.2607, 0.5555], ["O", 0.8198, 0.5114, 0.7565], ["Sc", 0.202, 0.4144, 0.5067], ["Sc", 0.1843, 0.9965, 0.4664], ["O", 0.4818, 0.9137, 0.6181], ["O", 0.5536, 0.145, 0.8904], ["Sc", 0.2697, 0.3043, 0.7797], ["O", 0.6462, 0.5329, 0.6649], ["O", 0.4981, 0.7065, 0.3606], ["O", 0.739, 0.1012, 0.2491], ["O", 0.4447, 0.3602, 0.8222], ["O", 0.5162, 0.4013, 0.5644], ["O", 0.6378, 0.0854, 0.7197], ["O", 0.4088, 0.078, 0.6559], ["O", 0.1025, 0.209, 0.8341], ["O", 0.7641, 0.1318, 0.8406], ["O", 0.2345, 0.5978, 0.3155], ["Sc", 0.8646, 0.6062, 0.3445], ["O", 0.4306, 0.6705, 0.6819], ["O", 0.397, 0.0883, 0.4553], ["O", 0.1393, 0.3662, 0.4124], ["O", 0.5674, 0.1831, 0.5469], ["Sc", 0.9593, 0.5761, 0.8202], ["Sc", 0.05, 0.0083, 0.824], ["O", 0.8058, 0.4963, 0.8847], ["Sc", 0.7034, 0.7589, 0.3392], ["O", 0.1888, 0.8968, 0.3933], ["Sc", 0.425, 0.4451, 0.6274], ["O", 0.5494, 0.4083, 0.4424], ["O", 0.3931, 0.5484, 0.4696], ["O", 0.4206, 0.3462, 0.7106], ["Sc", 0.1876, 0.7342, 0.3576], ["O", 0.2838, 0.6985, 0.4223], ["Sc", 0.7299, 0.2609, 0.2929], ["Sc", 0.1956, 0.2253, 0.3671], ["O", 0.7707, 0.9619, 0.3724], ["Sc", 0.3123, 0.5335, 0.3836], ["O", 0.8481, 0.3187, 0.4467], ["O", 0.0717, 0.8122, 0.8488], ["O", 0.5568, 0.6518, 0.5837], ["O", 0.0654, 0.0443, 0.4127], ["Sc", 0.455, 0.2592, 0.5001], ["O", 0.9068, 0.6113, 0.6277], ["Sc", 0.5932, 0.4449, 0.7578], ["O", 0.2819, 0.4853, 0.5914], ["Sc", 0.1104, 0.3248, 0.6501], ["O", 0.0969, 0.5093, 0.5102], ["O", 0.2488, 0.1866, 0.5066], ["O", 0.6894, 0.3212, 0.6633], ["O", 0.0718, 0.1195, 0.3046], ["O", 0.8756, 0.2217, 0.3411], ["O", 0.2681, 0.916, 0.5316], ["O", 0.7664, 0.5869, 0.5244], ["O", 0.6837, 0.8831, 0.6991], ["O", 0.6879, 0.6692, 0.7564], ["O", 0.2235, 0.7017, 0.5944], ["O", 0.7695, 0.1314, 0.6052], ["Sc", 0.2218, 0.5921, 0.7172], ["O", 0.6711, 0.7605, 0.4618], ["Sc", 0.1029, 0.1113, 0.5704], ["Sc", 0.8739, 0.0587, 0.298], ["O", 0.6762, 0.5666, 0.3315], ["O", 0.8513, 0.8073, 0.6457], ["Sc", 0.775, 0.3116, 0.7345], ["O", 0.1431, 0.6429, 0.7865], ["O", 0.8782, 0.7836, 0.3867], ["O", 0.5427, 0.9723, 0.4324], ["O", 0.3602, 0.4097, 0.3443], ["Sc", 0.3041, 0.1558, 0.678], ["O", 0.9926, 0.9334, 0.5202], ["O", 0.9965, 0.1099, 0.6485], ["Sc", 0.2785, 0.8943, 0.6217], ["O", 0.2515, 0.2597, 0.6246], ["O", 0.9207, 0.3858, 0.8232], ["Sc", 0.9808, 0.4001, 0.3798], ["Sc", 0.4134, 0.0434, 0.3717], ["Sc", 0.8145, 0.0762, 0.6792], ["O", 0.4216, 0.7954, 0.5168], ["O", 0.5469, 0.8592, 0.7946], ["Sc", 0.4187, 0.7477, 0.292], ["Sc", 0.4034, 0.6989, 0.5915], ["O", 0.0244, 0.687, 0.5236], ["O", 0.3461, 0.176, 0.3567], ["Sc", 0.5809, 0.573, 0.4987], ["Sc", 0.4961, 0.8702, 0.7051], ["Sc", 0.739, 0.2903, 0.8708], ["O", 0.3681, 0.8786, 0.3169], ["Sc", 0.7361, 0.114, 0.4075], ["O", 0.6135, 0.1744, 0.3589], ["O", 0.0391, 0.7514, 0.2989], ["Sc", 0.8892, 0.5112, 0.4825], ["H", 0.0363, 0.7368, 0.2575], ["H", 0.6713, 0.8129, 0.2322], ["H", 0.6588, 0.0153, 0.2417], ["H", 0.6279, 0.4084, 0.2541], ["H", 0.2215, 0.1641, 0.8968], ["H", 0.7575, 0.5361, 0.9021], ["H", 0.1184, 0.8357, 0.8857], ["H", 0.8373, 0.8315, 0.8926]]}, "definitions": "The barrier for holes is the channel's valence edge less the insulator's, and that for electrons is the insulator's conduction edge less the channel's. By our own rule, the glass's valence edge passes over one filled level for every 20 anions, which in oxides usually puts it 0.2 to 0.7 eV under the highest, and with nitrogen can put it further. Its conduction edge passes over up to as many empty levels that are spread over fewer than ten atoms.", "run_times": ["r²SCAN and HSE06 on the channel in our DFT code, 2 runs (3 to 12 atoms): 24 to 45 s each on 16 vCPUs (AMD EPYC, Intel Xeon).", "melt, quench and vibrations of the glass with PET-MAD, 6 runs (105 atoms): 959 to 2,937 s each on 4 vCPUs (AMD EPYC, Intel Xeon).", "r²SCAN relaxation of the glass in our DFT code, 6 runs (105 atoms): 75 to 466 s each on 16 vCPUs (AMD EPYC, Intel Xeon).", "levels of the glass in our DFT code, once with HSE06 and twice with dielectric-dependent PBE0, 6 runs (105 atoms): 253 to 497 s each on 16 vCPUs (AMD EPYC).", "melt and quench of the film with PET-MAD, 16 runs (137 atoms): 1,564 to 3,142 s each on 4 vCPUs (AMD EPYC).", "relaxation of the sheet on the film with PET-MAD and D3, 16 runs (173 atoms): 366 to 597 s each on 4 vCPUs (AMD EPYC, Intel Xeon).", "r²SCAN+rVV10 relaxation of the stack in our DFT code, 16 runs (173 atoms): 78 to 291 s each on 16 vCPUs (AMD EPYC, Intel Xeon)."]}